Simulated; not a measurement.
{"material": "amorphous Si₆₇H₃₃ at 1.901 g/cm³", "family": "covalent amorphous films", "design": {"base": "Si", "second": "H", "second_percent": 33, "third": null, "third_percent": 0, "fourth": null, "fourth_percent": 0, "packing": 88}, "nominal_atomic_percent": {"H": 33.0, "Si": 67.0}, "method": "One cell of this glass, which learned potentials quenched from the melt and DFT then relaxed. One cell's values scatter about the glass's. Springs hindered gas molecules from forming while it was hot, and where there is Si they also hinder any O from bonding to C or H. The density is an input. So fast a quench leaves far more dangling bonds than a real film has, and the composition may really crystallise or unmix. VASP then calculated the cells in r²SCAN+rVV10 at one k-point, without spin. A cell counts as relaxed if no force is over 0.15 eV/Å. A learned potential proposes how the ions follow a strain or a field, and directions in which it slides are pinned. That can leave one cell's modulus a fifth too high. The moduli are Voigt's averages, an upper bound. Neighbours are counted within 0.4 Å of the sum of their covalent radii but not across four-membered rings, and their means are over the atoms other than hydrogen. The mean bond length averages each kind of bond's median, and leaves out bonds to hydrogen. The formation energy is from the elements' crystals and molecules, whose runs had their own cutoff and k-meshes, with no correction. The electrons' responses are plain r²SCAN's. The spectrum is of independent electrons on a finer mesh, with the empty bands raised by HSE06's shift. The index is at 633 nm, from ε∞ in a finite field, with that spectrum's dispersion. A defect's absorption can pull a cell's index below √ε∞.", "check_against_measurements": {"summary": "Against measurements on deposited films, at their measured densities, this method's mean error, and its root-mean-square error in a change, were: Young's modulus 15% high and 31% (9 cases, and 4 with no value); index 31% high and 76% (10 cases, and 7 with no value); dielectric constant κ 4% low and 23% (13 cases, and 1 with no value). Over amorphous materials of all sorts, they were 1% high and 2% for 50 bond lengths, and 1% high and 13% for 53 coordination numbers. The index did no better than predicting no change. No formation energy or thermal conductivity was compared.", "properties": {"Young's modulus": {"bar": "missed, with an error in a change of 31%, against a bar of 22% and 143% for predicting no change", "least_change_taken_as_resolved": "37%"}, "dielectric constant κ": {"bar": "missed, with an error in a change of 23%, against a bar of 15% and 40% for predicting no change", "least_change_taken_as_resolved": "27%"}, "mean bond length": {"bar": "missed, with an error in a change of 2.7% among films, against a bar of 2% and 22% for predicting no change", "least_change_taken_as_resolved": "4%"}, "mean coordination number": {"bar": "missed, with an error in a change of 13% (15% among films), against a bar of 10% and 69% for predicting no change", "least_change_taken_as_resolved": "17%"}}, "failed": {"refractive index": "an error in a change of 76%, against a bar of 3.5% and 18% for predicting no change"}}, "atoms_in_the_cell": {"H": 42, "Si": 86}, "density_g_per_cm3": 1.901, "youngs_modulus_gpa": 61.915, "mean_coordination": 4.012, "mean_bond_length_angstrom": 2.354, "formation_energy_ev_per_atom": 0.203, "pressure_gpa": 0.443, "bulk_modulus_gpa": 39.891, "shear_modulus_gpa": 24.939, "hse06_gap_between_levels_at_gamma_ev": 0.557, "failures": ["It gave no response to a field. Its ε∞ was very uneven or far too large, as a level in the gap can make it, and is left out."], "structure_from_the_learned_potential": {"cubic_cell_side_angstrom": 12.9, "positions_angstrom": {"H": [[6.388, 1.138, 6.582], [7.182, 11.797, 6.489], [3.379, 11.776, 12.883], [5.763, 12.246, 0.569], [6.447, 11.838, 3.976], [4.419, 11.99, 2.609], [11.701, 0.684, 11.16], [9.531, 0.578, 7.328], [8.162, 1.279, 4.713], [8.184, 10.991, 1.727], [0.283, 6.929, 1.078], [2.376, 1.138, 12.057], [1.75, 12.81, 4.591], [5.564, 1.72, 2.259], [10.466, 0.487, 2.945], [6.481, 7.273, 4.857], [12.136, 8.18, 12.476], [12.43, 11.856, 12.367], [11.324, 10.032, 0.385], [6.83, 5.354, 6.829], [5.296, 11.438, 7.745], [7.435, 9.393, 12.238], [0.45, 0.888, 0.453], [12.828, 11.497, 8.618], [0.915, 9.533, 1.073], [12.879, 10.292, 3.953], [5.98, 10.313, 2.231], [6.799, 3.186, 5.224], [12.163, 2.114, 6.76], [1.496, 4.655, 1.33], [11.472, 5.57, 4.211], [7.7, 9.116, 4.66], [0.179, 11.809, 1.778], [0.7, 8.255, 3.047], [1.749, 0.627, 2.423], [4.688, 0.773, 4.314], [11.501, 7.225, 2.738], [11.901, 3.925, 2.472], [9.274, 12.404, 4.581], [6.701, 9.774, 7.566], [4.819, 3.158, 4.048], [10.11, 10.803, 2.963]], "Si": [[1.518, 7.407, 11.683], [0.102, 5.525, 11.232], [5.275, 7.739, 5.6], [10.12, 5.858, 0.603], [1.233, 8.428, 6.29], [5.574, 3.319, 8.67], [12.018, 9.197, 6.661], [7.917, 10.726, 7.207], [4.717, 2.853, 10.864], [2.686, 10.245, 6.145], [2.766, 1.561, 10.678], [0.772, 4.625, 9.131], [8.555, 2.949, 11.715], [9.73, 3.903, 5.853], [10.759, 6.36, 7.979], [0.939, 2.275, 9.327], [10.326, 10.081, 10.113], [11.372, 7.04, 11.905], [9.794, 2.604, 9.732], [10.48, 7.717, 9.879], [4.87, 4.812, 1.349], [8.353, 5.22, 12.089], [3.903, 4.218, 7.229], [8.776, 11.82, 0.636], [5.464, 9.558, 11.993], [6.477, 11.302, 10.623], [8.801, 0.758, 8.624], [1.037, 8.904, 9.895], [3.378, 6.21, 11.037], [3.877, 5.868, 5.522], [6.482, 2.034, 12.202], [12.461, 12.643, 0.718], [8.103, 2.762, 4.65], [10.085, 5.916, 4.629], [8.593, 8.463, 12.599], [12.259, 10.945, 5.152], [6.533, 1.265, 8.061], [3.882, 2.026, 4.221], [11.984, 3.332, 5.904], [4.071, 9.431, 4.431], [5.267, 12.377, 8.9], [1.332, 5.39, 3.556], [3.609, 5.883, 3.097], [12.805, 3.476, 12.326], [3.695, 9.489, 8.203], [11.331, 3.96, 1.091], [7.111, 5.037, 8.264], [8.851, 5.884, 2.6], [6.609, 7.052, 9.348], [2.659, 10.598, 9.993], [8.868, 9.478, 5.521], [3.637, 4.323, 12.357], [2.141, 8.857, 0.569], [10.335, 0.427, 1.461], [10.244, 7.724, 6.14], [7.592, 7.618, 1.628], [3.013, 12.751, 9.184], [11.931, 2.059, 10.621], [2.593, 2.619, 6.089], [6.413, 6.144, 0.215], [1.751, 0.922, 7.495], [9.588, 2.53, 0.903], [3.342, 10.443, 12.206], [1.518, 6.269, 5.683], [3.606, 8.202, 2.396], [2.19, 7.703, 8.264], [2.085, 2.054, 2.664], [5.288, 11.109, 3.412], [1.869, 3.366, 0.646], [2.851, 5.572, 8.863], [10.1, 10.2, 12.456], [9.39, 4.412, 8.16], [5.672, 8.856, 1.405], [8.477, 7.081, 10.705], [5.713, 8.497, 7.755], [0.051, 7.024, 2.533], [6.821, 12.649, 12.498], [8.518, 11.379, 9.363], [8.145, 3.555, 2.456], [0.923, 3.225, 4.403], [5.383, 7.296, 11.31], [6.13, 2.874, 1.494], [12.234, 10.139, 8.836], [1.267, 12.171, 5.85], [12.736, 5.257, 7.104], [10.064, 11.164, 4.4]]}}, "structure_relaxed_by_dft": {"cubic_cell_side_angstrom": 12.9, "positions_angstrom": {"H": [[6.428, 1.151, 6.573], [7.325, 11.887, 6.479], [3.406, 11.806, 12.852], [5.739, 12.199, 0.556], [5.671, 12.045, 4.959], [4.8, 11.992, 2.698], [11.691, 0.671, 11.171], [9.525, 0.526, 7.33], [8.12, 1.268, 4.64], [8.183, 10.921, 1.651], [0.39, 6.853, 1.037], [2.377, 1.147, 12.042], [1.734, 12.783, 4.561], [5.475, 1.763, 2.209], [10.331, 0.468, 2.958], [6.467, 7.19, 4.829], [12.149, 8.173, 12.546], [12.493, 11.913, 12.438], [11.329, 10.048, 0.377], [6.875, 5.274, 6.734], [5.275, 11.422, 7.706], [7.466, 9.472, 12.203], [0.359, 1.001, 0.602], [12.847, 11.493, 8.504], [0.855, 9.506, 1.062], [12.886, 10.268, 3.918], [6.855, 10.835, 3.257], [6.784, 3.213, 5.167], [12.143, 2.071, 6.746], [1.5, 4.679, 1.309], [11.433, 5.571, 4.124], [7.618, 9.092, 4.76], [0.127, 11.856, 1.89], [0.621, 8.196, 3.051], [1.903, 0.604, 2.353], [4.81, 0.976, 4.239], [11.465, 7.12, 2.55], [11.887, 3.866, 2.456], [9.27, 12.345, 4.597], [6.643, 9.842, 7.54], [4.746, 3.373, 4.012], [10.086, 10.739, 2.942]], "Si": [[1.534, 7.425, 11.659], [0.082, 5.543, 11.22], [5.276, 7.727, 5.563], [10.099, 5.832, 0.608], [1.23, 8.394, 6.268], [5.58, 3.321, 8.659], [12.012, 9.15, 6.624], [7.91, 10.734, 7.218], [4.724, 2.871, 10.85], [2.707, 10.198, 6.115], [2.766, 1.572, 10.66], [0.745, 4.631, 9.119], [8.549, 2.969, 11.678], [9.724, 3.864, 5.81], [10.752, 6.309, 7.986], [0.932, 2.273, 9.31], [10.351, 10.071, 10.088], [11.363, 7.052, 11.958], [9.806, 2.574, 9.723], [10.524, 7.691, 9.893], [4.892, 4.889, 1.347], [8.307, 5.224, 12.118], [3.888, 4.224, 7.226], [8.752, 11.792, 0.58], [5.411, 9.515, 11.925], [6.45, 11.275, 10.603], [8.806, 0.716, 8.639], [1.02, 8.905, 9.864], [3.39, 6.225, 11.014], [3.856, 5.87, 5.518], [6.481, 2.016, 12.174], [12.433, 12.686, 0.805], [8.081, 2.756, 4.587], [10.048, 5.897, 4.587], [8.565, 8.486, 12.555], [12.251, 10.913, 5.118], [6.541, 1.256, 8.06], [3.914, 2.153, 4.186], [11.975, 3.28, 5.871], [4.12, 9.427, 4.365], [5.265, 12.363, 8.872], [1.293, 5.338, 3.553], [3.558, 5.861, 3.091], [12.817, 3.482, 12.306], [3.745, 9.496, 8.199], [11.33, 3.933, 1.07], [7.146, 5.0, 8.187], [8.771, 5.919, 2.55], [6.65, 6.998, 9.271], [2.664, 10.59, 9.971], [8.836, 9.435, 5.552], [3.675, 4.356, 12.355], [2.119, 8.875, 0.569], [10.266, 0.411, 1.468], [10.222, 7.673, 6.153], [7.676, 7.847, 1.734], [3.013, 12.754, 9.167], [11.942, 2.041, 10.628], [2.597, 2.616, 6.073], [6.403, 6.314, 0.28], [1.741, 0.903, 7.467], [9.565, 2.522, 0.869], [3.323, 10.461, 12.201], [1.488, 6.238, 5.656], [3.568, 8.179, 2.383], [2.2, 7.726, 8.247], [2.125, 2.05, 2.621], [5.502, 11.199, 3.744], [1.891, 3.392, 0.626], [2.831, 5.587, 8.847], [10.127, 10.206, 12.414], [9.408, 4.344, 8.13], [5.517, 8.545, 1.204], [8.487, 7.055, 10.679], [5.753, 8.451, 7.732], [0.039, 6.953, 2.474], [6.783, 12.624, 12.472], [8.509, 11.338, 9.39], [8.104, 3.556, 2.389], [0.913, 3.169, 4.372], [5.41, 7.286, 11.265], [6.084, 2.892, 1.445], [12.236, 10.146, 8.78], [1.261, 12.132, 5.825], [12.722, 5.221, 7.071], [10.037, 11.091, 4.387]]}}, "run_times": ["melt and quenches on learned NEPs in LAMMPS, and an anneal on PET-MAD-S 1.6, 6 runs (128 to 132 atoms): 7,434 to 8,488 s each on 4 vCPUs (AMD EPYC).", "r²SCAN+rVV10 relaxation in VASP, 6 runs (128 to 132 atoms): 387 to 1,343 s each on 16 vCPUs (AMD EPYC, Intel Xeon).", "r²SCAN response to a field in VASP, 3 runs (128 to 132 atoms): 554 to 1,686 s each on 16 vCPUs (AMD EPYC, Intel Xeon).", "r²SCAN+rVV10 force constants in VASP, 3 runs (128 to 132 atoms): 278 to 1,296 s each on 16 vCPUs (AMD EPYC, Intel Xeon).", "r²SCAN+rVV10 elastic constants in VASP, 6 runs (128 to 132 atoms): 697 to 3,019 s each on 16 vCPUs (AMD EPYC).", "HSE06 levels in VASP, 4 runs (128 to 132 atoms): 87 to 153 s each on 16 vCPUs (AMD EPYC).", "r²SCAN optical spectrum in VASP, 4 runs (128 to 132 atoms): 312 to 379 s each on 16 vCPUs (AMD EPYC).", "r²SCAN response to a field in VASP (again, by damped steps, as the Born charges had missed their sum rule) (132 atoms): 3,587 s on 16 vCPUs (AMD EPYC).", "r²SCAN response to a field in VASP, with no result: 95 s on 16 vCPUs (AMD EPYC)."]}